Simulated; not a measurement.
{"formula": "AcSF", "space_group": "P4/nmm", "property": "point defect", "of": {"defect": "N on S's site"}, "method": {"name": "r²SCAN supercell at one k-point, searched from several starting structures in PBEsol, relaxed in VASP, given its energies by single points in our DFT code, corrected for its size, and set against HSE06's band edges", "program": "VASP 6.6.1 for the supercells' structures, with our DFT code for their energies, our DFT code for the band edges and the permittivity, and pydefect 0.10.1 for the correction", "known_error": "Twenty-four acceptors' levels were 0.26 eV from measured ones on average, and mostly too deep; formation energies were 0.5 eV off for Schottky and Frenkel pairs, nearly all in halides, and a like calculation of neutral oxygen vacancies was 0.8 eV off. All those tests but the oxygen vacancies' had VASP's energies for the supercells, and not our DFT code's. The cells weren't relaxed again in our DFT code, which would usually change the energies only slightly. A capture's relaxation and emission peak are more sensitive to that."}, "notes": ["Charges from +3 to −1 were calculated, in a supercell of 48 atoms whose images lie 11.0 Å apart. There, at one mean-value k-point, away from Γ, VASP relaxed 17 defect structures with PBEsol, and then, with r²SCAN, the best at each charge that the defect held. A relaxation stops, often at its first step in the second functional, once it is predicted to gain under 4 meV more in the first or 8 meV in the second, and that gain is counted. One that runs out of steps may have up to 50 meV left. The size correction (after Kumagai and Oba) uses a static permittivity of 15.4 to 15.9 by axis.", "The remaining notes are on the crystal's structure and ground state.", "The gap in r²SCAN is typically 20 to 30% too narrow, by our tests."], "caution": "Some of these results are doubtful; see the notes after them.", "values": {"host_band_gap_eV": 2.92, "stable_charges": [3, 2, 0, -1], "further_charges_may_be_stable": true, "transition_levels": [{"charges": "+3/+2", "above_valence_band_eV": 0.13, "below_conduction_band_eV": 2.79}, {"charges": "+2/0", "above_valence_band_eV": 1.45, "below_conduction_band_eV": 1.47}, {"charges": "0/-1", "above_valence_band_eV": 1.58, "below_conduction_band_eV": 1.34}], "formation_energy_with_fermi_level_at_valence_band_top_eV": {"+3": null, "+2": -0.56, "+1": null, "0": 2.34, "-1": 3.93}, "formation_energy_with_fermi_level_in_mid_gap_eV": 2.34, "growth_for_these_energies": {"favours_the_defect": "most", "chemical_potentials_from_elements_at_0_K_eV": {"N": -1.03, "S": -3.15}, "in_equilibrium_with": ["N₂ gas at 1000 K and 1 bar", "solid Ac₂NF₃ from Alexandria", "solid Ac₄N₂S₃ (structure by analogy)"]}, "unpaired_electrons": {"+3": null, "+2": 1, "0": 1, "-1": 0}, "capture_of_a_carrier": {"charge_before": -1, "captures": "hole", "zero_phonon_line_eV": 1.58, "relaxation_energy_eV": 0.94, "mean_phonon_energy_meV": 23, "huang_rhys_factor": 40.7, "classical_barrier_to_nonradiative_capture_eV": 0.11, "emission_peak_if_radiative_eV": 0.64, "emission_width_at_300_K_eV": 0.54}}, "structure": {"origin_choice": 2, "cell": {"a": 4.218, "c": 7.1}, "sites": [["Ac", "2c", 0.25, 0.25, 0.2299], ["S", "2c", 0.25, 0.25, 0.6566], ["F", "2a", 0.75, 0.25, 0]], "relaxed_in": "r²SCAN", "starting_structure": "a guess, made by putting other elements into another crystal's structure, and relaxing or resizing it with learned potentials"}, "ground_state": {"method": "r²SCAN", "program": "our DFT code", "energy_above_hull_meV_per_atom": 0, "magnetic_order": "none"}, "notes_on_the_results": {"notes": ["Aligned by the mean electrostatic potential, HSE06's valence-band top lies 0.46 eV below r²SCAN's, and its conduction-band bottom 0.05 eV above r²SCAN's, whose gap is 2.41 eV with the supercell's settings. These values leave out spin–orbit coupling, which narrows the ground state's gap by 0.07 eV. Unless it is said below, a deep level stays put while those edges move, so its depth changes by that edge's shift.", "The formation energies and levels are from single points in our DFT code with r²SCAN, at the same k-point, on the structures that VASP relaxed: the perfect cell's and the defect's at charges of +3, +2, +1, 0 and −1. The elements' energies are our DFT code's too, as the chemical potentials are. The structures, the spins, the orbitals that decide which states count and the relaxation that follows a capture are VASP's. So are r²SCAN's own gap and band edges above, and the energy by which the perfect crystal traps a carrier, which therefore compares only roughly with the energies here.", "The level (+2/0) takes more than one electron at once, but a charge between may be stable, so a negative U isn't shown.", "At a charge of −1, it has 3 Ac at 2.44 to 2.60 Å and 3 F at 3.11 to 3.29 Å, where S had 5 Ac at 3.03 to 3.09 Å and 4 F at 3.22 Å (of which 2 Ac are now 3.38 Å away and 1 F is now 3.48 Å away), and lies 0.4 Å off the site. At a charge of 0, with one unpaired electron and 86% of the atoms' spin on one N, it has 5 Ac at 2.73 to 3.31 Å and 4 F at 3.09 to 3.30 Å, where S had 5 Ac at 3.03 to 3.09 Å and 4 F at 3.22 Å, and lies 0.3 Å off the site. At a charge of +2, with one unpaired electron and 76% of the atoms' spin on one N, it has 1 S at 1.69 Å and 2 Ac at 2.61 to 2.64 Å, where S had 5 Ac at 3.03 to 3.09 Å and 4 F at 3.22 Å (of which 3 Ac are now 3.77 to 4.76 Å away and 4 F are now 3.55 to 4.46 Å away), and lies 1.6 Å off the site. At a charge of +3, it has 1 S at 1.60 Å, 2 Ac at 2.64 to 2.74 Å and 1 F at 3.39 Å, where S had 5 Ac at 3.03 to 3.09 Å and 4 F at 3.22 Å (of which 3 Ac are now 3.57 to 4.56 Å away and 3 F are now 3.55 to 4.30 Å away), and lies 1.4 Å off the site, and one S atom has moved 1.2 Å towards the defect's site, and two S have formed a bond of 2.39 Å.", "At a charge of +1 it or the atoms near it can rearrange, but the best such structure that was found didn't come out stable: it has 1 S at 1.77 Å, 3 Ac at 2.57 to 2.74 Å and 1 F at 3.27 Å, where S had 5 Ac at 3.03 to 3.09 Å and 4 F at 3.22 Å (of which 2 Ac are now 3.95 to 4.51 Å away and 3 F are now 3.57 to 4.37 Å away), and lies 1.4 Å off the site.", "At a charge of −1 the defect can capture a hole from the valence-band top, which frees 1.58 eV. The atoms then move, by 5.3 amu^½ Å in mass-weighted distance, and give 0.94 eV to phonons, so the emission peaks at 0.64 eV. Of that relaxation, 0.30 eV is the correction for the cell's size, mostly for the ions' polarisation beyond it. The motion and its forces are only those within the cell. By the forces that set off that motion, the phonons' mean energy is 23 meV, and so the Huang–Rhys factor is 41. That makes the band 0.35 eV wide at half its height in the cold, and 0.54 eV at 300 K. The two states' parabolas cross 0.11 eV up, which is the classical barrier to capture without light. Any error in HSE06's gap passes into these energies. Stiff modes rule the phonons' mean energy, so the Huang–Rhys factor is a lower bound. The hole is taken from its band's edge, though by this method it first traps itself in this crystal, by 0.34 eV, which would lower the zero-phonon line by as much. In our tests in GaN, this method's emission peaks were 0.15 to 0.9 eV too low.", "That near the valence-band top, and at so high a charge, (+3/+2) may not lie in the gap at all, given the error of the correction for the cell's size.", "F₂ and N₂ are taken as no richer than at 1000 K and 1 bar, and all else is at 0 K. With the Fermi level near enough to the valence-band top its energy is below zero, so it would form until it had pushed the Fermi level back.", "The level (+3/+2) lies inside r²SCAN's own valence band, and would leave the gap if it moved with that edge to HSE06's. By this method, the last hole at a charge of +3 is bound hardly more deeply, if at all, than one that traps itself in the perfect crystal, which gains 0.34 eV with its self-interaction avoided. So it may belong or pass to the host, and that charge may not be stable. Only the nearest neighbours are listed, so longer bonds may be left out. HSE06 often makes so wide a gap too narrow, by a few tenths of an eV or, in the widest, by over 2 eV, so levels may lie further from one edge or both than is given, and one just inside the true gap may be missed. The edges' error also passes into the formation energies of charged states, and of those with a shallow or localised carrier.", "With two or more holes, this defect may have a lower structure than the search found, since the atoms around it can then bond or move in more ways than were tried. So the values that this is likeliest to change aren't given, and the others are for the structures that were found."]}, "run_times": {"this_property": ["Our DFT code, r²SCAN single point, 7 runs: from 4 s (6 atoms, 64 k-points) to 4.0 min (48 atoms, 1 k-point, spin-polarised, charged cell) on 4 vCPUs (Intel Xeon), summing to 15 min.", "Our DFT code, HSE06 single point with band energies (6 atoms, 64 k-points, bands at 1 k-point): 24 s on 16 vCPUs (AMD EPYC).", "Our DFT code, r²SCAN single point with band energies (6 atoms, 144 k-points, bands at 4 k-points): 7 s on 4 vCPUs (Intel Xeon).", "Our DFT code, r²SCAN DFPT Γ-point phonons, permittivity and Born charges with their ground state (6 atoms, 128 k-points, 128-point k-mesh for the field's response in a reduced basis, 864-point k-mesh for the sum of the electric susceptibility): 65 s on 16 vCPUs (Intel Xeon).", "pydefect, finite-size charge corrections, 18 runs: 2 to 3 s each on 4 vCPUs, summing to 42 s.", "Its runs, timed or not, include those on the perfect crystal, and any on an element, but not those behind its hull of competing phases."]}}